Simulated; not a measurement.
{"formula": "Mg2AuAl3", "space_group": "P6_3/mmc", "property": "orbital make-up of the electronic states", "method": {"name": "r²SCAN, with Löwdin's projections of the states", "program": "our DFT code", "known_error": "In our tests on 61 crystals, our DFT code and VASP agreed within 0.05 eV on a centre and 1 point on a share nine times in ten, but another choice of orbitals often changes a share by 10 to 60% of itself, and typically moves a centre by 0.1 eV, or by 0.3 for an early metal's d and 0.7 for a metal's p."}, "notes": ["Our DFT code projects the states on free atoms' orbitals, made orthogonal by Löwdin's method, and our own script averages over energy, so counts and shares are approximate.", "A shell's centre is the mean energy of the middle 80% of its filled states, over all its element's atoms, and its marks are the means around their 10% and 90% points. Its count includes its share of the bonds, so a formally empty shell has one too.", "Energies are from the Fermi level, and states are counted down to −12 eV, or −17 for Al 3p. A shell may have gaps between its marks, so its centre is a mean and needn't be a level. Weight in a distant band can pull a mark far out, and the centre too.", "Densities of states are of both spins, and are converged to about 5%, except beside narrow peaks and in dips. Those at the Fermi level are averaged over about 0.1 eV, so beside a steep edge they take in its tail.", "These states are calculated without spin–orbit coupling, which would split Au 5d."], "caution": "Some of these results are doubtful; see the notes after them.", "structure": {"cell": {"a": 5.382, "c": 8.464}, "sites": [["Mg", "4f", "1/3", "2/3", 0.0677], ["Au", "2a", 0, 0, 0], ["Al", "6h", 0.8284, 0.6568, 0.25]], "relaxed_in": "r²SCAN", "starting_structure": "a calculated one from the Alexandria database"}, "values": {"filled_shells": {"Au 5d": {"electrons_per_atom": 9.6, "centre_eV": -6.26, "lower_mark_eV": -7.2, "upper_mark_eV": -4.9}, "Al 3p": {"electrons_per_atom": 2.8, "centre_eV": -4.04, "lower_mark_eV": -8.1, "upper_mark_eV": -1.0}}, "states_at_the_fermi_level_per_eV_per_atom": 0.25, "mean_states_per_eV_per_atom_in_ranges_from_the_fermi_level": {"−1.5 to 0 eV": 0.28, "−0.3 to 0 eV": 0.23, "0 to 0.3 eV": 0.3, "0 to 1.5 eV": 0.35}, "shares_at_the_fermi_level_percent": {"Al 3p": 41, "Au 5d": 4, "the rest": 55}, "states_at_the_fermi_level_per_eV_per_atom_of_its_element": {"Au 5d": 0.059, "Al 3p": 0.2}}, "ground_state": {"method": "r²SCAN", "program": "our DFT code", "energy_above_hull_meV_per_atom": 10, "magnetic_order": "none"}, "notes_on_the_results": {"notes": ["Within 1.5 eV of the Fermi level the density of states, per eV and atom and averaged over about 0.1 eV, is highest (0.44) at the upper end of that range. Within 1.5 eV of the Fermi level it is lowest (0.21) at −0.25 eV.", "The rest of the states lies in shells that aren't named, such as most elements' outer s, or in no orbital, as between the atoms. At the Fermi level it is so large that the named shells are a poor description. Most metals' empty p shells aren't projected on, so their neighbours' counts and shares take in part of that weight."]}, "run_times": {"this_property": ["Our DFT code, r²SCAN single point with density of states (12 atoms, 320 k-points, 1,568-point k-mesh for the density of states): 10 s on 16 vCPUs (AMD EPYC)."]}}